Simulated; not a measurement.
{"title": "The residual resistivity of NbSi2 (C40) with vacancies on sites of Si, 5.8 for each 100 of all its sites, which is 9% of its Si sites", "composition, at.%": {"Nb": 35.4, "Si": 64.6}, "the perfect crystal": "NbSi2 (C40), P6_222 (180)", "series": ["The residual resistivity of NbSi2 (C40) with vacancies on sites of Si", "The residual resistivity of NbSi2 (C40) with defects, about 6 for each 100 of all the crystal's sites", "The residual resistivity of silicides with vacancies on sites of Si, about 6 for each 100 of all the crystal's sites"], "method": "The Kubo–Greenwood formula, summed by our own script on the levels and velocities of plane-wave PAW DFT in VASP 6.6.1, in r²SCAN, PBEsol and LDA, all on structures that PBEsol relaxed at 400 eV on 2×2×2 k-points. Each method has one self-consistent run on each cell, on 8 other inequivalent k-points, at 400 eV, with a Gaussian smearing of 0.1 eV and the PBE PAW datasets Si and Nb_pv. The runs have no spin, and no moments were tried. A periodic cell conducts perfectly by itself, so each one's conductivity, as a mean over directions, was summed with an added scattering rate η of 0.1 to 0.5 eV (a Lorentzian's half width), and fitted to 1/(ρ + aη) + cη. The result is the cells' mean ρ, and the extrapolation is our own. The atoms are at rest, so it leaves out phonons, as well as grain boundaries, surfaces, spin–orbit coupling and localisation beyond the cell.", "structures found by": "Three supercells of different shapes each had 63 Nb and 126 Si sites. In each, 11 random Si atoms were taken out. Each cell was shaken and relaxed on the learned potential PET-MAD, and PBEsol then relaxed its atoms and its cell. The disorder is frozen in, and wasn't annealed. We didn't calculate whether the crystal would hold so much, or would hold it in this form, so a real film may instead have other defects, clusters or a second phase.", "our tests": "We compared about 680 of our results with about 3 defects for each 100 sites, in PBEsol, with the dilute limit by another method and program, which they needn't match exactly. In hosts with ample carriers, about 530 defects with no spin gave a median of 0.99 times that limit, with four fifths between 0.78 and 1.22 times, and all between 0.3 and 2.5. Another 70 weak scatterers, whose limit is under 5 µΩ·cm, gave 0.8 to 2.3 times, and 34 that were run with spin 0.2 to 1.9. In semimetals and other hosts with few carriers, 46 gave 0.1 to 3.3 times. That leaves out the cases that we call unresolved and ten whose guests lay in another place, and no larger amount was compared. The functionals share these errors, so their spread is no bound on them.", "lab check": "This method narrowly passed its lab check on crystals. r²SCAN (or PBEsol, for three with moments) was off by a factor of 1.32 on average, where our limit for passing is 1.35, against the measured residual resistivities of 21 crystals with 2 to 26% of vacancies or solutes. It gave 0.6 to 1.3 times the measured value, but 3.5 times for one nitride whose perfect crystal is unstable. It put in the right order all ten pairs that differ only in amount, and whose measured values differ by over 20%. None had interstitials or exchanged atoms, and none was of NiAl, TiN, Ru, Mo, Rh or Ir.", "results": {"r²SCAN": {"the residual resistivity, in µΩ·cm": 178, "the same from each cell alone, µΩ·cm": [177, 182, 176], "the same from η of 0.2 to 0.6 eV, µΩ·cm": 182, "the same for the perfect crystal, which should give zero, µΩ·cm": 6.4, "states at the Fermi level, per eV and atom": 0.35, "the perfect crystal's states there": 0.37}, "PBEsol": {"the residual resistivity, in µΩ·cm": 174, "the same from each cell alone, µΩ·cm": [173, 176, 173], "the same from η of 0.2 to 0.6 eV, µΩ·cm": 178, "the same for the perfect crystal, which should give zero, µΩ·cm": 7.4, "states at the Fermi level, per eV and atom": 0.39, "the perfect crystal's states there": 0.4}, "LDA": {"the residual resistivity, in µΩ·cm": 174, "the same from each cell alone, µΩ·cm": [173, 176, 172], "the same from η of 0.2 to 0.6 eV, µΩ·cm": 178, "the same for the perfect crystal, which should give zero, µΩ·cm": 7.4, "states at the Fermi level, per eV and atom": 0.39, "the perfect crystal's states there": 0.4}}, "the methods' range, as % of their mean": 2, "the resistivity over the number of defects for each 100 of all the sites, µΩ·cm": {"r²SCAN": 31, "PBEsol": 30, "LDA": 30}, "each element's rough share of the states at the Fermi level within the atoms' spheres, in r²SCAN, %": {"Nb": 85, "Si": 15}, "the relaxed cells, in PBEsol": {"density, g/cm³": 5.57, "the perfect crystal's density, g/cm³": 5.71, "swelling over the perfect crystal with as many sites, % by volume (unsure by 0.5 points or more)": -0.8, "the largest principal strain of any cell against the perfect crystal, at equal volumes, % (unsure by up to 2 points)": 0.4, "rms move of the atoms from their sites, Å": 0.06, "shortest and typical distance from an atom of the first element to the nearest of the second, Å": {"Nb–Nb": [3.02, 3.2], "Nb–Si": [2.55, 2.59], "Si–Si": [2.46, 2.55]}}, "the first cell": {"vectors, Å": [[-11.874, 4.116, -0.033], [2.344, 4.13, -13.157], [-7.148, -12.364, -6.592]], "atoms, Å": [["Si", -9.57, -1.26, -16.45], ["Si", -13.07, -0.64, -14.3], ["Si", -13.0, -4.78, -5.56], ["Si", -11.98, -2.86, -16.52], ["Si", -8.32, -3.44, -14.26], ["Si", -13.05, -7.62, -5.53], ["Si", -7.18, -5.39, -9.87], ["Si", -8.33, -4.74, -12.07], ["Si", -9.59, -6.86, -9.85], ["Si", -5.91, -7.59, -7.68], ["Si", -8.42, -7.56, -12.05], ["Si", -4.79, -1.27, -16.47], ["Si", -8.43, -0.71, -14.3], ["Si", -8.31, -4.79, -5.52], ["Si", -7.19, -2.83, -16.51], ["Si", -3.53, -3.47, -14.27], ["Si", -8.37, -7.59, -5.49], ["Si", -13.13, -0.65, -7.74], ["Si", -11.87, -2.75, -9.9], ["Si", -8.41, -3.46, -7.65], ["Si", -10.76, -3.37, -12.08], ["Si", -10.78, 3.35, -14.32], ["Si", -10.66, -0.7, -5.51], ["Si", -11.73, -2.71, -3.45], ["Si", -6.02, 0.71, -14.26], ["Si", -10.7, -3.47, -5.56], ["Si", -14.28, -1.31, -9.92], ["Si", -6.02, -4.77, -7.68], ["Si", -3.57, -4.78, -12.08], ["Si", -4.78, -6.91, -9.9], ["Si", -12.98, -3.48, -7.74], ["Si", -15.54, -3.47, -12.14], ["Si", -14.24, -1.35, -3.33], ["Si", -3.66, -0.65, -14.27], ["Si", -3.52, -4.77, -5.49], ["Si", -2.41, -2.79, -16.47], ["Si", -15.49, -3.47, -5.54], ["Si", -4.81, -1.32, -9.9], ["Si", -8.39, -0.67, -7.65], ["Si", -6.01, -0.6, -12.11], ["Si", -7.25, -2.77, -9.84], ["Si", -3.54, -3.45, -7.7], ["Si", -6.07, -3.41, -12.06], ["Si", -4.75, -1.32, -3.28], ["Si", -6.06, 3.43, -14.29], ["Si", -5.9, -0.65, -5.48], ["Si", -7.23, -2.72, -3.24], ["Si", -1.13, 0.66, -14.28], ["Si", -6.04, -3.45, -5.46], ["Si", -7.16, 2.75, -9.9], ["Si", -10.76, 3.47, -7.71], ["Si", -8.25, 3.34, -12.07], ["Si", -9.54, 1.32, -9.86], ["Si", -5.95, 0.65, -7.7], ["Si", -7.14, 2.81, -3.31], ["Si", -10.67, 3.41, -1.14], ["Si", -8.27, 3.5, -5.52], ["Si", -9.6, 1.45, -3.28], ["Si", -5.87, 0.64, -1.09], ["Si", -8.41, 0.65, -5.43], ["Si", -11.88, 2.76, -9.93], ["Si", -3.64, -0.67, -7.69], ["Si", -1.14, -0.68, -12.07], ["Si", -2.37, -2.83, -9.92], ["Si", -10.66, 0.64, -7.71], ["Si", -13.01, 0.61, -12.15], ["Si", -3.59, -0.64, -1.07], ["Si", -1.15, -0.69, -5.45], ["Si", -2.28, -2.74, -3.31], ["Si", -8.29, 4.71, -14.35], ["Si", -13.08, 0.68, -5.52], ["Si", -2.36, 2.82, -9.87], ["Si", -6.02, 3.46, -7.7], ["Si", -3.5, 3.48, -12.06], ["Si", -4.79, 1.3, -9.87], ["Si", -1.15, 0.65, -7.66], ["Si", -3.63, 0.65, -12.06], ["Si", -9.54, -9.54, -9.88], ["Si", -13.1, -8.91, -7.65], ["Si", -10.69, -8.9, -12.09], ["Si", -4.76, 1.32, -3.28], ["Si", -1.09, 0.61, -1.13], ["Si", -3.62, 0.66, -5.5], ["Si", -12.04, -5.41, -16.53], ["Si", -7.15, 5.52, -9.9], ["Si", -10.68, -7.57, -14.3], ["Si", -5.99, 4.84, -12.09], ["Si", -11.91, -5.42, -9.9], ["Si", -15.5, -4.78, -7.73], ["Si", -13.09, -4.79, -12.1], ["Si", -14.31, -6.9, -9.9], ["Si", -10.69, -7.51, -7.71], ["Si", -13.15, -7.58, -12.08], ["Si", -9.52, 6.77, -9.98], ["Si", -8.38, -8.88, -14.26], ["Si", 1.26, 3.45, -12.04], ["Si", 0.0, 1.3, -9.88], ["Si", -8.28, 4.87, -7.73], ["Si", -10.74, 4.69, -12.13], ["Si", -16.66, -5.43, -9.92], ["Si", -8.42, -8.91, -7.62], ["Si", -5.93, -8.88, -12.1], ["Si", -7.17, -11.06, -9.88], ["Si", -15.41, -7.63, -7.67], ["Si", -10.78, 4.76, -5.49], ["Si", -14.31, -1.3, -16.5], ["Si", -6.0, -4.8, -14.28], ["Si", -5.92, -8.95, -5.48], ["Si", -13.12, -3.51, -14.26], ["Si", -15.34, -3.56, -18.78], ["Si", -7.08, -5.5, -16.42], ["Si", -10.8, -4.76, -14.32], ["Si", -9.51, -6.86, -16.47], ["Si", -5.92, -7.54, -14.22], ["Si", -1.23, 4.88, -12.03], ["Nb", -15.42, -6.14, -5.53], ["Nb", -10.76, -2.09, -14.34], ["Nb", -9.53, -4.1, -16.47], ["Nb", -10.75, -6.17, -12.1], ["Nb", -8.3, -6.2, -7.68], ["Nb", -7.17, -8.23, -9.86], ["Nb", -10.73, -6.16, -5.48], ["Nb", -5.99, -2.06, -14.29], ["Nb", -4.78, -4.07, -16.47], ["Nb", -13.13, -2.07, -12.1], ["Nb", -10.7, -2.01, -7.72], ["Nb", -9.57, -4.09, -9.88], ["Nb", -13.08, -2.05, -5.56], ["Nb", -8.4, 2.03, -14.28], ["Nb", -7.16, -0.05, -16.46], ["Nb", -6.0, -6.15, -12.05], ["Nb", -3.59, -6.18, -7.7], ["Nb", -14.3, -4.09, -9.91], ["Nb", -5.96, -6.18, -5.49], ["Nb", -1.25, -2.04, -14.27], ["Nb", -11.91, 0.0, -16.52], ["Nb", -8.39, -2.02, -12.08], ["Nb", -5.98, -2.06, -7.67], ["Nb", -4.8, -4.1, -9.88], ["Nb", -8.33, -2.04, -5.46], ["Nb", -3.59, 2.06, -14.24], ["Nb", -4.75, -4.1, -3.29], ["Nb", -10.66, 2.0, -12.11], ["Nb", -8.34, 2.07, -7.67], ["Nb", -7.2, -0.05, -9.87], ["Nb", -10.7, 2.08, -5.52], ["Nb", -8.28, 2.03, -1.13], ["Nb", -7.11, 0.03, -3.28], ["Nb", -3.59, -2.06, -12.08], ["Nb", -1.21, -2.06, -7.71], ["Nb", -11.88, -0.02, -9.9], ["Nb", -3.59, -2.07, -5.5], ["Nb", -10.69, 6.15, -14.25], ["Nb", -11.89, -0.04, -3.33], ["Nb", -5.9, 2.09, -12.06], ["Nb", -3.58, 2.06, -7.69], ["Nb", -2.39, -0.02, -9.88], ["Nb", -5.96, 2.05, -5.5], ["Nb", -10.68, -10.3, -7.69], ["Nb", -2.41, 0.02, -3.29], ["Nb", -8.36, 6.08, -12.15], ["Nb", -13.07, -6.22, -14.28], ["Nb", -4.77, 4.12, -9.89], ["Nb", -15.5, -6.17, -12.11], ["Nb", -13.11, -6.19, -7.72], ["Nb", -11.92, -8.23, -9.9], ["Nb", -1.18, 2.06, -12.07], ["Nb", -10.7, 6.18, -7.72], ["Nb", -9.52, 4.07, -9.92], ["Nb", -1.21, 2.07, -5.49], ["Nb", -17.83, -6.18, -7.74], ["Nb", -9.48, 4.15, -3.33], ["Nb", -5.9, -6.26, -18.64], ["Nb", -15.43, -2.05, -14.29], ["Nb", -14.49, -4.05, -16.35], ["Nb", -10.74, -6.2, -18.65], ["Nb", -8.35, -6.17, -14.24], ["Nb", -7.12, -8.25, -16.44]]}, "run_times": ["relaxations with the learned potential PET-MAD, and not DFT, 4 runs (178 to 189 atoms): 19 to 27 s each on 4 vCPUs (Intel Xeon).", "PBEsol relaxation, in VASP, 4 runs (178 to 189 atoms): 319 to 3,650 s each on 32 vCPUs (AMD EPYC, Intel Xeon).", "r²SCAN single point with optical matrix elements, in VASP, 6 runs (178 to 189 atoms): 1,211 to 2,365 s each on 32 vCPUs (AMD EPYC, Intel Xeon).", "PBEsol single point with optical matrix elements, in VASP, 6 runs (178 to 189 atoms): 882 to 2,086 s each on 32 vCPUs (AMD EPYC, Intel Xeon).", "LDA single point with optical matrix elements, in VASP, 6 runs (178 to 189 atoms): 868 to 1,948 s each on 32 vCPUs (AMD EPYC, Intel Xeon)."]}